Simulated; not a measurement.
{"formula": "LaMg11Pt", "space_group": "C2/m", "property": "relaxed structure and formation energy", "method": {"name": "r²SCAN", "program": "dft", "known_error": "On alloys and other crystals with few anions or none in our tests, it missed measured formation enthalpies by 0.05 eV per atom and volumes by 1.5% on average. Its competing phases and elements may have used one too. Put on one zero, their energies agreed within 0.13 meV per atom in nine of ten, but about one magnetic run in fifty ended in another state."}, "notes": ["A learned potential took the relaxation's first steps, and DFT finished it. No distortion of lower symmetry was looked for, except any that an order of spins or orbitals brings, so the crystal may be unstable against one.", "The values with spin–orbit coupling rest on a further run, with no atom moved. All the others leave it out.", "The hull is built from a list of measured and predicted phases of these elements, in the same method. Most of those were relaxed by a learned potential and then loosely by DFT, which in a few left the potential's cell as it was.", "In our tests the cohesive energies of 22 transition metals missed by 0.4 eV per atom on average, and a compound carries its elements' errors in proportion.", "The states at the Fermi level are averaged over about 0.1 eV.", "A label such as Mg1 counts that element's sites, in the structure's order.", "The formation energy is relative to double hcp La, hcp Mg and fcc Pt.", "Our list of phases has no other structure of this formula, so none was compared."], "values": {"formation_energy_eV_per_atom": -0.232, "energy_above_hull_meV_per_atom": 25, "cohesive_energy_eV_per_atom": 2.42, "band_gap_eV": 0.0, "states_at_fermi_level_per_eV_per_atom": 0.49, "unenhanced_sommerfeld_coefficient_mJ_per_K2_per_mol_of_atoms": 1.15, "density_g_per_cm3": 3.41, "volume_Å3_per_atom": 22.54, "magnetic_order": "none", "formation_energy_with_spin_orbit_eV_per_atom": -0.227, "band_gap_with_spin_orbit_eV": 0.0, "states_at_fermi_level_with_spin_orbit_per_eV_per_atom": 0.49, "dimensions_of_bonding": 3, "is_polar": false, "nearest_neighbours_Å": {"Mg–Pt": 2.79, "Mg–Mg": 2.84, "La–Mg": 3.55}, "neighbours": {"La": "18 Mg at 3.55 to 3.86 Å and 2 Pt at 3.89 Å", "Mg1": "2 Pt at 2.84 Å, 8 Mg (4 at 2.92 and 4 at 2.99 Å) and 2 La at 3.83 Å [icosahedron]", "Mg2": "10 Mg at 2.84 to 3.25 Å and 2 La at 3.86 Å [icosahedron]", "Mg3": "1 Pt at 2.79 Å, 9 Mg at 2.92 to 3.44 Å and 2 La at 3.55 and 3.62 Å [distorted icosahedron]", "Mg4": "1 Pt at 2.95 Å, 12 Mg at 2.99 to 3.69 Å and 1 La at 3.55 Å", "Pt": "10 Mg (4 at 2.79, 2 at 2.84 and 4 at 2.95 Å) and 2 La at 3.89 Å [icosahedron]"}, "lowest_mixture_of_other_formulas": [{"formula": "La2Mg17", "space_group": "P6_3/mmc", "share_of_atoms": 0.692, "formation_energy_eV_per_atom": -0.093, "structure_is_from": "the Materials Project"}, {"formula": "Mg3Pt", "space_group": "P6_3cm", "share_of_atoms": 0.291, "formation_energy_eV_per_atom": -0.62, "structure_is_from": "the Materials Project"}, {"formula": "LaMg2Pt", "space_group": "Cmcm", "share_of_atoms": 0.016, "formation_energy_eV_per_atom": -0.753, "structure_is_by_analogy": true}], "energy_above_that_mixture_meV_per_atom": 25}, "structure": {"cell": {"a": 5.681, "b": 14.369, "c": 7.659, "beta": 110.41}, "sites": [["La", "2a", 0, 0, 0], ["Mg", "2c", 0, 0, 0.5], ["Mg", "4e", 0.25, 0.25, 0], ["Mg", "8j", 0.0972, 0.397, 0.224], ["Mg", "8j", 0.1935, 0.1681, 0.3626], ["Pt", "2d", 0, 0.5, 0.5]], "relaxed_in": "r²SCAN", "before_relaxation": {"source": "a calculated one from the Alexandria database", "space_group": "C2/m", "cell": {"a": 5.636, "b": 14.487, "c": 7.706, "beta": 110.13}, "sites": [["La", "2a", 0, 0, 0], ["Mg", "2c", 0, 0, 0.5], ["Mg", "4e", 0.25, 0.25, 0], ["Mg", "8j", 0.0968, 0.3974, 0.2226], ["Mg", "8j", 0.1917, 0.1688, 0.3629], ["Pt", "2d", 0, 0.5, 0.5]]}}, "notes_on_the_results": {"notes": ["The relaxed crystal is itself among the listed phases, one from Alexandria.", "No moments survive from a start with parallel spins."]}, "run_times": {"relaxation_and_ground_state": ["The learned potential PET-MAD, first guess at the structure, which DFT may not use (13 atoms): 10 s on 4 vCPUs (Intel Xeon).", "r²SCAN single point, 2 runs (13 atoms): 16 s (120 k-points, light settings) and 26 s (36 k-points, spin-polarised) on 4 vCPUs (AMD EPYC).", "r²SCAN single point, 2 runs (13 atoms): 12 s (120 k-points, spin-polarised, light settings) and 15 s (375 k-points) on 16 vCPUs (AMD EPYC).", "r²SCAN relaxation (13 atoms, 160 k-points, 5 steps): 16 s on 16 vCPUs (AMD EPYC).", "r²SCAN single point with band energies (13 atoms, 192 k-points, bands at 243 k-points): 17 s on 16 vCPUs (Intel Xeon).", "r²SCAN single point with density of states (13 atoms, 80 k-points, 640-point k-mesh for the density of states): 15 s on 16 vCPUs (AMD EPYC).", "r²SCAN+SOC single point with density of states (13 atoms, 80 k-points, 640-point k-mesh for the density of states): 40 s on 16 vCPUs (AMD EPYC).", "Together these used 34 vCPU-minutes."]}}